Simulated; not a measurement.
{"formula": "Rb2LiVCl6", "space_group": "C2/m", "property": "magnetic ground state among collinear orders", "method": {"name": "r²SCAN+U (U = 1 eV on V)", "program": "dft", "known_error": "On oxides and halides with a U in our tests, it told rightly whether a magnet has a net moment or is an antiferromagnet in 158 of 184, missed measured ordered moments by 0.3 μB on average, and gave an order to 10 of 11 that really have none. Its competing phases and elements may have used one too. Put on one zero, their energies agreed within 0.13 meV per atom in nine of ten, but about one magnetic run in fifty ended in another state."}, "notes": ["The moments are spins alone, and a site's is that within a sphere whose radius is about 0.4 of its atom's shortest bond.", "A label such as V1 counts that element's sites, in the structure's order.", "In our tests on five chlorides and bromides, the gap in r²SCAN with a U was up to 1.5 eV too narrow.", "With a U, an order of the d orbitals can distort a crystal far more than it really does."], "caution": "Some of these results are doubtful; see the notes after them.", "structure": {"cell": {"a": 12.209, "b": 7.045, "c": 12.38, "beta": 109.17}, "sites": [["Rb", "4i", 0.1258, 0, 0.3775], ["Rb", "4i", 0.2916, 0, 0.8728], ["Li", "4i", 0.4132, 0, 0.2381], ["V", "2a", 0, 0, 0], ["V", "2d", 0, 0.5, 0.5], ["Cl", "4i", 0.1986, 0, 0.1208], ["Cl", "4i", 0.382, 0, 0.6219], ["Cl", "8j", 0.042, 0.2407, 0.8826], ["Cl", "8j", 0.1189, 0.2621, 0.6203]], "relaxed_in": "r²SCAN+U (U = 1 eV on V)", "starting_structure": "a calculated one from the Materials Cloud three-dimensional crystals database, as copied in the data set Massive Atomic Diversity"}, "values": {"magnetic_order": "ferromagnetic", "kind_of_order_is_decided_in_this_method": false, "net_moment_μB_per_formula_unit": 2.0, "magnetisation_T": 0.093, "site_moments_μB": {"V1": 1.76, "V2": 1.75}, "list_of_orders": [{"order": "spins opposed in 2/3 of the V1–V1 pairs at 7.05 Å and 1/3 of the V1–V2 pairs at 7.12 Å", "energy_meV_per_magnetic_atom": 0.0}, {"order": "parallel spins", "energy_meV_per_magnetic_atom": 0}, {"order": "spins opposed in 2/3 of the V1–V1 pairs at 7.05 Å and half of the V1–V2 pairs at 7.12 Å", "energy_meV_per_magnetic_atom": 0.1}]}, "ground_state": {"method": "r²SCAN+U", "program": "dft", "energy_above_hull_meV_per_atom": 0}, "notes_on_the_results": {"notes": ["By their coarse meshes of k-points, the list's energies can be several meV off.", "The crystal's structure is within 0.1 Å of space group R-3m.", "The crystal's relaxation began in space group R-3m with 20 atoms in the primitive cell, and didn't keep that symmetry.", "The magnetic order is undecided, since the lowest states are too close to rank with confidence. One of them has opposed spins and no net moment, and the values are for another. The spins lie 7.0 Å or more apart and hardly couple, so they would be paramagnetic at all but the lowest temperatures.", "This is the lowest state found from ten collinear starts. The list's distances and energies, per V, are from rougher runs with fewer k-points, on the structure relaxed from parallel spins. With the full k-points, and relaxed only where that promised a gain, the best other state lies within 0.1 meV per V of it. The gap depends on the order: in r²SCAN+U and on the same k-points, another state, with opposed spins and no net moment, has a gap that is 0.10 eV wider. The list leaves out further states, from +0.2 up.", "The electrons with a U may settle in several states, and this is the lowest that a search found in this cell. The orbitals with a U have less symmetry than the starting structure, and the atoms were free to follow. A run that starts from free atoms' orbitals, with high parallel spins, ends instead in a metal. That lies 41 meV per atom above the lowest state that a search of the orbitals finds, with both on a starting guess that a learned potential had relaxed and DFT hadn't."]}}